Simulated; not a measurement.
{"formula": "Y8P4S3", "space_group": "C2/m", "property": "Bader charges", "method": {"name": "r²SCAN, with Bader's analysis of the density", "program": "our DFT code", "known_error": "In our tests on over 100 crystals, our DFT code's and VASP's mean charges of an element differed by 0.01 e in the median, and by about 0.3 e at most, in perchlorates, where our DFT code's match a calculation with all the electrons."}, "notes": ["Sites are numbered by element in the order of the structure's list, and are given only where an element's atoms differ by 0.05 e or more.", "A Bader charge is not an oxidation state: in a salt it's usually smaller, and in an alloy it also counts how the atoms share the space.", "Our own script averages the atoms' charges, and gives any maximum of the density on a bond between two like atoms of a non-metal or metalloid to those atoms.", "Electrons between the atoms, as in an electride, count as an atom's unless the density has a maximum there."], "values": {"mean_charges_e": {"Y": 1.64, "P": -2.04, "S": -1.65}, "charges_of_unlike_sites_e": {"Y1": 1.59, "Y2": 1.83, "Y3": 1.5, "Y4": 1.64, "P1": -2.0, "P2": -2.07, "P3": -2.05}, "mean_basin_volumes_Å3": {"Y": 17.9, "P": 30.6, "S": 28.0}}, "structure": {"cell": {"a": 11.16, "b": 11.18, "c": 7.891, "beta": 134.84}, "sites": [["Y", "4g", 0, 0.2464, 0], ["Y", "4h", 0, 0.2531, 0.5], ["Y", "4i", 0.247, 0, 0.49], ["Y", "4i", 0.25, 0, 0.0032], ["P", "2a", 0, 0, 0], ["P", "2d", 0, 0.5, 0.5], ["P", "4e", 0.25, 0.25, 0], ["S", "2c", 0, 0, 0.5], ["S", "4f", 0.25, 0.25, 0.5]], "relaxed_in": "r²SCAN", "starting_structure": "a calculated one from the Alexandria database"}, "ground_state": {"method": "r²SCAN", "program": "our DFT code", "energy_above_hull_meV_per_atom": 18, "magnetic_order": "none"}, "run_times": {"this_property": ["Our DFT code, r²SCAN single point with Bader charges (15 atoms, 300 k-points): 25 s on 16 vCPUs (AMD EPYC)."]}}